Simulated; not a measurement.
{"formula": "BaMo3Te3", "space_group": "P6_3/m", "property": "vacancy", "of": {"defect": "Mo vacancy", "charge": 0}, "method": {"name": "r²SCAN+rVV10 supercell, relaxed in a fixed cell", "program": "dft", "known_error": "In 25 pure metals the vacancy's energy was 0.3 eV from the measured one on average and up to 1.1 eV off; no alloy or metallic compound was checked, and of magnetic compounds only two oxides, whose O vacancies were 0.3 and 0.9 eV too high."}, "notes": ["It is in a supercell of 56 atoms that repeats every 9.6 Å.", "The values leave out spin–orbit coupling."], "caution": "Some of these results are doubtful; see the notes after them.", "values": {"formation_energy_with_its_atom_put_in_its_element_eV": 0.25, "the_same_with_no_atom_moved_eV": 0.77, "element_as": "bcc Mo (space group Im-3m)", "change_of_net_moment_muB": 0.0}, "structure": {"cell": {"a": 9.567, "c": 4.581}, "sites": [["Ba", "2c", "1/3", "2/3", 0.25], ["Mo", "6h", 0.032, 0.1728, 0.25], ["Te", "6h", 0.374, 0.3077, 0.25]], "relaxed_in": "r²SCAN+rVV10", "starting_structure": "a calculated one from the Open Quantum Materials Database"}, "ground_state": {"method": "r²SCAN+rVV10", "program": "dft", "energy_above_hull_meV_per_atom": 52, "magnetic_order": "none"}, "notes_on_the_results": {"notes": ["The energy with no atom moved is rough, since it adds the gain by relaxing as found on the relaxation's coarser k-points.", "Relaxing moves the nearest atoms: 6 Mo by between 0.29 Å inwards and 0.11 Å outwards; 4 Te by 0.01 Å inwards on average.", "The final run's finer k-points lowered the vacancy's energy by 0.13 eV, which is included. A learned potential (PET-OMat) gave DFT its first guess, and found no other low minimum by pushing the atoms around this vacancy. From the undistorted crystal, DFT reached the same energy.", "The crystal lies above a mixture that has elemental Mo, so Mo's chemical potential in it may be above the element's, which would raise the energy by as much."]}, "run_times": {"this_property": ["The learned potential PET-OMat, relaxations of a supercell with a vacancy (55 atoms, 1 defect position): 17 s on 16 vCPUs (Intel Xeon).", "r²SCAN+rVV10 relaxation in a fixed cell, 3 runs (18 k-points): from 2.3 min (55 atoms, 10 steps) to 4.1 min (55 atoms, 9 steps) on 16 vCPUs (Intel Xeon), summing to 8.8 min.", "r²SCAN+rVV10 single point, 7 runs: from 21 s (14 atoms, 576 k-points) to 14 min (55 atoms, 144 k-points) on 16 vCPUs (Intel Xeon), summing to 28 min.", "r²SCAN+rVV10 single point (14 atoms, 72 k-points): 7 s on 4 vCPUs (AMD EPYC).", "Together these used 9.9 vCPU-hours.", "Its runs, timed or not, include those on the perfect crystal, but not any shared ones behind its element's energy."]}}